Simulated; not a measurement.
{"formula": "La2Au4InSi3", "space_group": "P-4m2", "property": "relaxed structure and formation energy", "method": {"name": "r²SCAN", "program": "our DFT code", "known_error": "On alloys and other crystals with few anions or none in our tests, it missed measured formation enthalpies by 0.05 eV per atom and volumes by 1.5% on average. Its competing phases and elements may have used any of our builds. Put on one zero, their energies agreed within 0.13 meV per atom in nine of ten, but about one magnetic run in fifty ended in another state."}, "notes": ["A learned potential took the relaxation's first steps, and DFT finished it. No distortion of lower symmetry was looked for, except any that an order of spins or orbitals brings, so the crystal may be unstable against one.", "The values with spin–orbit coupling rest on a further run, with no atom moved. All the others leave it out. In our tests on six compounds, our DFT code and VASP differed by 0.01 eV per atom on average in the coupling's effect on the formation energy.", "The hull is built from a list of measured and predicted phases of these elements, in the same method. Most of those were relaxed by a learned potential and then loosely by DFT, which in a few left the potential's cell as it was.", "In our tests the cohesive energies of 22 transition metals missed by 0.4 eV per atom on average, and a compound carries its elements' errors in proportion.", "The states at the Fermi level are averaged over about 0.1 eV.", "A label such as Au1 counts that element's sites, in the structure's order.", "The formation energy is relative to double hcp La, fcc Au, tetragonal In and diamond Si.", "Our list of phases has no other structure of this formula, so none was compared."], "structure": {"cell": {"a": 4.364, "c": 10.883}, "sites": [["La", "2g", 0, 0.5, 0.235], ["Au", "1a", 0, 0, 0], ["Au", "1b", 0.5, 0.5, 0], ["Au", "2g", 0, 0.5, 0.6491], ["In", "1c", 0.5, 0.5, 0.5], ["Si", "1d", 0, 0, 0.5], ["Si", "2g", 0, 0.5, 0.8731]], "relaxed_in": "r²SCAN", "before_relaxation": {"source": "a calculated one from the Alexandria database", "space_group": "P-4m2", "cell": {"a": 4.402, "c": 10.884}, "sites": [["La", "2g", 0, 0.5, 0.2344], ["Au", "1a", 0, 0, 0], ["Au", "1b", 0.5, 0.5, 0], ["Au", "2g", 0, 0.5, 0.6491], ["In", "1c", 0.5, 0.5, 0.5], ["Si", "1d", 0, 0, 0.5], ["Si", "2g", 0, 0.5, 0.8737]]}}, "values": {"formation_energy_eV_per_atom": -0.675, "energy_above_hull_meV_per_atom": 24, "cohesive_energy_eV_per_atom": 4.47, "band_gap_eV": 0.0, "states_at_fermi_level_per_eV_per_atom": 0.33, "unenhanced_sommerfeld_coefficient_mJ_per_K2_per_mol_of_atoms": 0.79, "density_g_per_cm3": 10.13, "volume_Å3_per_atom": 20.73, "magnetic_order": "none", "formation_energy_with_spin_orbit_eV_per_atom": -0.703, "band_gap_with_spin_orbit_eV": 0.0, "states_at_fermi_level_with_spin_orbit_per_eV_per_atom": 0.33, "dimensions_of_bonding": 3, "is_polar": false, "nearest_neighbours_Å": {"Au–Si": 2.44, "Au–In": 2.72, "La–Si": 3.3}, "neighbours": {"La": "6 Si (4 at 3.30 and 2 at 3.62 Å), 8 Au (4 at 3.33 and 4 at 3.36 Å) and 2 In at 3.62 Å [1 more Si at 3.94 Å]", "Au1 and Au2": "4 Si at 2.58 Å, 4 Au at 3.09 Å and 4 La at 3.36 Å", "Au3": "3 Si (1 at 2.44 and 2 at 2.72 Å), 2 In at 2.72 Å and 4 La at 3.33 Å", "In": "4 Au at 2.72 Å, 4 Si at 3.09 Å and 4 La at 3.62 Å [distorted cuboctahedron]", "Si1": "4 Au at 2.72 Å, 4 In at 3.09 Å and 4 La at 3.62 Å [distorted cuboctahedron]", "Si2": "5 Au (1 at 2.44 and 4 at 2.58 Å) and 4 La at 3.30 Å [1 more La at 3.94 Å]"}, "lowest_mixture_of_other_formulas": [{"formula": "LaAu2Si2", "space_group": "I4/mmm", "share_of_atoms": 0.485, "formation_energy_eV_per_atom": -0.693, "structure_is_from": "the Materials Project"}, {"formula": "La3Au4Si4", "space_group": "Immm", "share_of_atoms": 0.291, "formation_energy_eV_per_atom": -0.846, "structure_is_from": "OQMD"}, {"formula": "AuIn2", "space_group": "Fm-3m", "share_of_atoms": 0.123, "formation_energy_eV_per_atom": -0.312, "structure_is_from": "the Materials Project"}, {"formula": "La4Au10In3", "space_group": "Cmce", "share_of_atoms": 0.1, "formation_energy_eV_per_atom": -0.781, "structure_is_by_analogy": true}], "energy_above_that_mixture_meV_per_atom": 24}, "notes_on_the_results": {"notes": ["No lower state came from starting with parallel or opposed spins."]}, "run_times": {"relaxation_and_ground_state": ["The learned potential PET-MAD, first guess at the structure, which DFT may not use (10 atoms): 12 s on 4 vCPUs (AMD EPYC).", "Our DFT code, r²SCAN single point, 9 runs: from 12 s (10 atoms, 144 k-points, light settings) to 49 s (20 atoms, 72 k-points, spin-polarised, light settings) on 4 vCPUs (AMD EPYC), summing to 4.0 min.", "Our DFT code, r²SCAN single point, 2 runs (20 atoms, 72 k-points, spin-polarised, light settings): 19 to 20 s each on 16 vCPUs (AMD EPYC).", "Our DFT code, r²SCAN relaxation, 2 runs (10 atoms): 13 s (432 k-points, 4 steps) and 17 s (196 k-points, 5 steps) on 16 vCPUs.", "Our DFT code, r²SCAN single point with band energies (10 atoms, 256 k-points, bands at 121 k-points): 15 s on 16 vCPUs (AMD EPYC).", "Our DFT code, r²SCAN single point with density of states (10 atoms, 147 k-points, 1,176-point k-mesh for the density of states): 12 s on 16 vCPUs (AMD EPYC).", "Our DFT code, r²SCAN+SOC single point with density of states (10 atoms, 147 k-points, 1,176-point k-mesh for the density of states): 38 s on 16 vCPUs (AMD EPYC).", "Together these used 53 vCPU-minutes."]}}